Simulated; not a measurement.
{"formula": "Ca4MgZnGa2", "space_group": "R-3m", "property": "relaxed structure and formation energy", "method": {"name": "r²SCAN", "program": "dft", "known_error": "On alloys and other crystals with few anions or none in our tests, it missed measured formation enthalpies by 0.05 eV per atom and volumes by 1.5% on average. Its competing phases and elements may have used any of our builds. Put on one zero, their energies agreed within 0.13 meV per atom in nine of ten, but about one magnetic run in fifty ended in another state."}, "notes": ["A learned potential took the relaxation's first steps, and DFT finished it. No distortion of lower symmetry was looked for, except any that an order of spins or orbitals brings, so the crystal may be unstable against one.", "The hull is built from a list of measured and predicted phases of these elements, in the same method. Most of those were relaxed by a learned potential and then loosely by DFT, which in a few left the potential's cell as it was.", "The states at the Fermi level are averaged over about 0.1 eV.", "A label such as Ca1 counts that element's sites, in the structure's order.", "Our list of phases has no other structure of this formula, so none was compared."], "values": {"formation_energy_eV_per_atom": -0.34, "energy_above_hull_meV_per_atom": 33, "cohesive_energy_eV_per_atom": 2.49, "band_gap_eV": 0.0, "states_at_fermi_level_per_eV_per_atom": 0.44, "unenhanced_sommerfeld_coefficient_mJ_per_K2_per_mol_of_atoms": 1.03, "density_g_per_cm3": 3.17, "volume_Å3_per_atom": 25.47, "magnetic_order": "none", "dimensions_of_bonding": 3, "is_polar": false, "nearest_neighbours_Å": {"Ca–Zn": 3.07, "Ca–Ga": 3.13, "Ca–Mg": 3.26}, "neighbours": {"Ca1": "3 Zn at 3.17 Å, 4 Ga (1 at 3.24 and 3 at 3.31 Å), 1 Mg at 3.33 Å and 6 Ca (3 at 3.58 and 3 at 3.70 Å)", "Ca2": "1 Zn at 3.07 Å, 4 Ga (3 at 3.13 and 1 at 3.20 Å), 3 Mg at 3.26 Å and 3 Ca at 3.70 Å", "Mg": "8 Ca (6 at 3.26 and 2 at 3.33 Å)", "Zn": "8 Ca (2 at 3.07 and 6 at 3.17 Å) [cube]", "Ga": "8 Ca at 3.13 to 3.31 Å"}, "shortest_distances_of_other_pairs_Å": {"Mg–Ga": 3.62, "Zn–Ga": 3.79}, "lowest_mixture_of_other_formulas": [{"formula": "Ca8Ga7", "space_group": "P2_13", "share_of_atoms": 0.399, "formation_energy_eV_per_atom": -0.519, "structure_is_by_analogy": true}, {"formula": "Ca28Ga11", "space_group": "Imm2", "share_of_atoms": 0.226, "formation_energy_eV_per_atom": -0.362, "structure_is_from": "the Materials Project"}, {"formula": "CaMg2", "space_group": "P6_3/mmc", "share_of_atoms": 0.188, "formation_energy_eV_per_atom": -0.131, "structure_is_from": "the Materials Project"}, {"formula": "CaZn2", "space_group": "Imma", "share_of_atoms": 0.188, "formation_energy_eV_per_atom": -0.318, "structure_is_from": "the Materials Project"}], "energy_above_that_mixture_meV_per_atom": 33}, "structure": {"cell": {"a": 5.243, "c": 25.686}, "sites": [["Ca", "6c", 0, 0, 0.1296], ["Ca", "6c", 0, 0, 0.3803], ["Mg", "3a", 0, 0, 0], ["Zn", "3b", 0, 0, 0.5], ["Ga", "6c", 0, 0, 0.2557]], "relaxed_in": "r²SCAN", "before_relaxation": {"source": "a calculated one from the Alexandria database", "space_group": "R-3m", "cell": {"a": 5.275, "c": 25.78}, "sites": [["Ca", "6c", 0, 0, 0.1292], ["Ca", "6c", 0, 0, 0.3797], ["Mg", "3a", 0, 0, 0], ["Zn", "3b", 0, 0, 0.5], ["Ga", "6c", 0, 0, 0.2552]]}}, "notes_on_the_results": {"notes": ["The formation energy is relative to fcc Ca, hcp Mg, hcp Zn and α-Ga.", "No lower state came from starting with parallel or opposed spins."]}, "run_times": {"relaxation_and_ground_state": ["The learned potential PET-MAD, first guess at the structure, which DFT may not use (8 atoms): 13 s on 4 vCPUs (Intel Xeon).", "r²SCAN single point, 7 runs (8 atoms): from 6 s (196 k-points, light settings) to 15 s (196 k-points, spin-polarised, light settings) on 4 vCPUs (AMD EPYC), summing to 75 s.", "r²SCAN single point, 4 runs (16 atoms, spin-polarised, light settings): from 10 s (98 k-points) to 14 s (100 k-points) on 16 vCPUs (AMD EPYC), summing to 46 s.", "r²SCAN relaxation (8 atoms, 196 k-points, 4 steps): 12 s on 4 vCPUs (AMD EPYC).", "r²SCAN single point with band energies (8 atoms, 256 k-points, bands at 150 k-points): 10 s on 16 vCPUs (AMD EPYC).", "Together these used 22 vCPU-minutes."]}}